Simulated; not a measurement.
{"formula": "Mn6Co5Ga", "space_group": "Cmmm", "property": "plasma frequency and Fermi velocity", "method": {"name": "r²SCAN", "program": "The DFT code and BoltzTraP2 26.3.1", "known_error": "In our tests on 28 metals, its plasma frequencies missed the measured ones by 13% in the median and were mostly too high, most of all in the magnets Fe and FeSn, at 1.7 and 2.6 times the measured."}, "notes": ["BoltzTraP2 interpolated the bands from 4232 irreducible k-points. The sums over the Fermi surface are at 300 K, without spin–orbit coupling. The plasma frequency is Drude's, unscreened. All electrons are taken to have one mean free path λ, which isn't calculated. Correlations that make electrons heavier are left out.", "These are the figures of the magnetic order that is given, and can change much with that order.", "The remaining notes are on the crystal's structure and ground state.", "r²SCAN puts the magnetic metals Cr, Fe and Co too low in energy beside many of their compounds, so one that has been made can seem unstable, most of all where that element is among its competing phases.", "r²SCAN can give a metal moments that are too large, or that the real one lacks, and can choose the wrong order.", "r²SCAN's large moments on Mn made several metals' volumes over 5% too large in our tests."], "values": {"plasma_frequency_eV": 3.27, "rms_fermi_velocity_1e5_m_per_s": 3.7, "resistivity_times_mean_free_path_1e-16_ohm_m2": 19.6, "lowest_plasma_frequency_eV": 3.04, "highest_plasma_frequency_eV": 3.46, "resistivity_times_mean_free_path_along_best_axis_1e-16_ohm_m2": 16.8, "resistivity_times_mean_free_path_along_worst_axis_1e-16_ohm_m2": 23.8, "spin_polarisation_of_current_percent": 77}, "structure": {"cell": {"a": 4.099, "b": 12.304, "c": 5.844}, "sites": [["Mn", "4k", 0, 0, 0.2326], ["Mn", "8n", 0, 0.3274, 0.2436], ["Co", "2b", 0.5, 0, 0], ["Co", "4i", 0, 0.1653, 0], ["Co", "4j", 0, 0.1639, 0.5], ["Ga", "2c", 0.5, 0, 0.5]], "relaxed_in": "r²SCAN", "starting_structure": "a calculated one from the Alexandria database"}, "ground_state": {"method": "r²SCAN", "program": "dft", "energy_above_hull_meV_per_atom": 26, "magnetic_order": "ferromagnetic"}, "notes_on_the_results": {"notes": ["The plasma frequency is 3.46 eV along a, 3.29 along c and 3.04 along b, with a root mean square of 3.27.", "The resistivity times λ is 16.8 × 10⁻¹⁶ Ω m² along a, 19.4 along c and 23.8 along b, with a harmonic mean of 19.6.", "The mean plasma frequency is 3.08 eV for the majority spin and 1.10 eV for the minority spin, which add in squares. In these sums the two spins have 0.27 and 0.10 states per eV and atom, with root-mean-square velocities of 4.06 and 2.42 × 10⁵ m/s. With one relaxation time, the current's spin polarisation is 77%, in favour of the majority spin."]}, "run_times": {"this_property": ["r²SCAN single point with band energies, 26 runs (12 atoms, 576 k-points, spin-polarised): from 28 s (bands at 99 k-points) to 2.2 min (bands at 326 k-points) on 16 vCPUs (AMD EPYC), summing to 22 min.", "BoltzTraP2, band interpolation and Boltzmann transport, 4 runs (12 atoms, 15 bands): from 6 s (99 irreducible k-points) to 34 s (1,575 irreducible k-points) on 4 vCPUs (AMD EPYC), summing to 58 s.", "BoltzTraP2, band interpolation and Boltzmann transport (12 atoms, 15 bands, 4,232 irreducible k-points): 61 s on 32 vCPUs (Intel Xeon).", "Together these used 6.5 vCPU-hours."]}}